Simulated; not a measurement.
{"formula": "CdZnTe2", "space_group": "Cm", "property": "orbital make-up of the electronic states", "method": {"name": "r²SCAN+rVV10, with Löwdin's projections of the states", "program": "our DFT code", "known_error": "In our tests on 61 crystals, our DFT code and VASP agreed within 0.05 eV on a centre and 1 point on a share nine times in ten, but another choice of orbitals often changes a share by 10 to 60% of itself, and typically moves a centre by 0.1 eV, or by 0.3 for an early metal's d and 0.7 for a metal's p."}, "notes": ["Our DFT code projects the states on free atoms' orbitals, made orthogonal by Löwdin's method, and our own script averages over energy, so counts and shares are approximate.", "A shell's centre is the mean energy of the middle 80% of its filled states, over all its element's atoms, and its marks are the means around their 10% and 90% points. Its count includes its share of the bonds, so a formally empty shell has one too.", "In our tests against measurement (in arXiv:1505.05245 and arXiv:2007.11150), r²SCAN put the d states of Zn and Cd 1.6 to 3.2 eV too high.", "Energies are from the valence-band top, and states are counted down to −17 eV. A shell may have gaps between its marks, so its centre is a mean and needn't be a level. Weight in a distant band can pull a mark far out, and the centre too.", "The shares of the highest filled and the lowest empty state are means over any states that are degenerate with them. Those within 0.3 eV can differ, since a flatter band nearby can outweigh that state.", "These states are calculated without spin–orbit coupling, which would split Te 5p.", "The remaining notes are on the crystal's structure and ground state.", "The gap in r²SCAN+rVV10 is typically 20 to 30% too narrow, by our tests.", "With spin–orbit coupling a gap in r²SCAN+rVV10 is usually too narrow, so it needn't be nearer the real one than the gap without."], "caution": "Some of these results are doubtful; see the notes after them.", "values": {"filled_shells": {"Cd 4d": {"electrons_per_atom": 10.0, "centre_eV": -8.43, "lower_mark_eV": -8.6, "upper_mark_eV": -8.2}, "Zn 3d": {"electrons_per_atom": 10.0, "centre_eV": -6.86, "lower_mark_eV": -7.0, "upper_mark_eV": -6.7}, "Te 5s": {"electrons_per_atom": 1.9, "centre_eV": -11.03, "lower_mark_eV": -11.5, "upper_mark_eV": -7.7}, "Te 5p": {"electrons_per_atom": 5.1, "centre_eV": -2.26, "lower_mark_eV": -4.8, "upper_mark_eV": -0.8}}, "shares_within_0.3_eV_of_the_valence_band_top_percent": {"Te 5p": 92, "Cd 4d": 2, "Zn 3d": 2, "the rest": 3}, "shares_within_0.3_eV_of_the_conduction_band_bottom_percent": {"Te 5s": 27, "Te 5p": 9, "the rest": 64}, "shares_of_the_highest_filled_state_percent": {"Te 5p": 94, "Cd 4d": 2, "Zn 3d": 2, "the rest": 2}, "shares_of_the_lowest_empty_state_percent": {"Te 5s": 31, "the rest": 69}}, "structure": {"cell": {"a": 14.74, "b": 4.433, "c": 7.747, "beta": 99.74}, "sites": [["Cd", "2a", 0, 0, 0], ["Cd", "2a", 0.2449, 0, 0.7371], ["Zn", "2a", 0.4938, 0, 0.4858], ["Zn", "2a", 0.7488, 0, 0.2468], ["Te", "2a", 0.1938, 0, 0.0712], ["Te", "2a", 0.4383, 0, 0.7911], ["Te", "2a", 0.6753, 0, 0.5347], ["Te", "2a", 0.9306, 0, 0.3174]], "relaxed_in": "r²SCAN+rVV10", "starting_structure": "a calculated one from the Alexandria database"}, "ground_state": {"method": "r²SCAN+rVV10", "program": "our DFT code", "energy_above_hull_meV_per_atom": 8, "magnetic_order": "none"}, "notes_on_the_results": {"notes": ["At the conduction-band bottom the band is so light that few k-points lie near it, so the shares within 0.3 eV of it may be off by 10 points.", "The rest of the states lies in shells that aren't named, such as most elements' outer s, or in no orbital, as between the atoms. At the conduction-band bottom it is so large that the named shells are a poor description. Most metals' empty p shells aren't projected on, so their neighbours' counts and shares take in part of that weight."]}, "run_times": {"this_property": ["Our DFT code, r²SCAN+rVV10 single point with density of states (8 atoms, 144 k-points, 1,352-point k-mesh for the density of states): 64 s on 16 vCPUs (AMD EPYC)."]}}